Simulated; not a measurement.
{"formula": "La2Co3NiSi4", "space_group": "P-4m2", "property": "orbital make-up of the electronic states", "method": {"name": "r²SCAN, with Löwdin's projections of the states", "program": "our DFT code", "known_error": "In our tests on 61 crystals, our DFT code and VASP agreed within 0.05 eV on a centre and 1 point on a share nine times in ten, but another choice of orbitals often changes a share by 10 to 60% of itself, and typically moves a centre by 0.1 eV, or by 0.3 for an early metal's d and 0.7 for a metal's p."}, "notes": ["Our DFT code projects the states on free atoms' orbitals, made orthogonal by Löwdin's method, and our own script averages over energy, so counts and shares are approximate.", "A shell's centre is the mean energy of the middle 80% of its filled states, over all its element's atoms, and its marks are the means around their 10% and 90% points. Its count includes its share of the bonds, so a formally empty shell has one too.", "Energies are from the Fermi level, and states are counted down to −12 eV, or −17 for La 5d and Si 3p. A shell may have gaps between its marks, so its centre is a mean and needn't be a level. Weight in a distant band can pull a mark far out, and the centre too.", "Densities of states are of both spins, and are converged to about 5%, except beside narrow peaks and in dips. Those at the Fermi level are averaged over about 0.1 eV, so beside a steep edge they take in its tail.", "The rest of the states lies in shells that aren't named, such as most elements' outer s, or in no orbital, as between the atoms. Most metals' empty p shells aren't projected on, so their neighbours' counts and shares take in part of that weight.", "The d shell of La is wide enough to take in part of the neighbours' states, so its weight in the filled states and at the Fermi level can be too high.", "The f shell of La is empty in the free atom, so its count is mixed in from other states, and its weight in the filled states and at the Fermi level depends much on the projection.", "The remaining notes are on the crystal's structure and ground state.", "r²SCAN puts the magnetic metals Cr, Fe and Co too low in energy beside many of their compounds, so one that has been made can seem unstable, most of all where that element is among its competing phases.", "r²SCAN can give a metal moments that are too large, or that the real one lacks, and can choose the wrong order."], "caution": "The crystal's structure or ground state is in some doubt; see the notes after the results.", "structure": {"cell": {"a": 4.045, "c": 9.936}, "sites": [["La", "2g", 0, 0.5, 0.2487], ["Co", "1a", 0, 0, 0], ["Co", "1b", 0.5, 0.5, 0], ["Co", "1c", 0.5, 0.5, 0.5], ["Ni", "1d", 0, 0, 0.5], ["Si", "2g", 0, 0.5, 0.6132], ["Si", "2g", 0, 0.5, 0.8901]], "relaxed_in": "r²SCAN", "starting_structure": "a guess, made by putting other elements into another crystal's structure, and relaxing or resizing it with learned potentials"}, "values": {"filled_shells": {"La 5d": {"electrons_per_atom": 2.4, "centre_eV": -2.85, "lower_mark_eV": -8.2, "upper_mark_eV": -0.3}, "La 4f": {"electrons_per_atom": 0.2, "centre_eV": -2.05, "lower_mark_eV": -5.5, "upper_mark_eV": -0.3}, "Co 3d": {"electrons_per_atom": 7.9, "centre_eV": -2.12, "lower_mark_eV": -3.8, "upper_mark_eV": -0.8}, "Ni 3d": {"electrons_per_atom": 8.9, "centre_eV": -2.36, "lower_mark_eV": -3.7, "upper_mark_eV": -1.1}, "Si 3p": {"electrons_per_atom": 3.0, "centre_eV": -3.27, "lower_mark_eV": -6.6, "upper_mark_eV": -1.0}}, "states_at_the_fermi_level_per_eV_per_atom": 0.57, "mean_states_per_eV_per_atom_in_ranges_from_the_fermi_level": {"−1.5 to 0 eV": 0.89, "−0.3 to 0 eV": 0.65, "0 to 0.3 eV": 0.5, "0 to 1.5 eV": 0.52}, "shares_at_the_fermi_level_percent": {"Co 3d": 36, "La 5d": 23, "Si 3p": 20, "Ni 3d": 9, "La 4f": 3, "the rest": 9}, "states_at_the_fermi_level_per_eV_per_atom_of_its_element": {"La 5d": 0.66, "La 4f": 0.072, "Co 3d": 0.68, "Ni 3d": 0.52, "Si 3p": 0.29}}, "ground_state": {"method": "r²SCAN", "program": "our DFT code", "energy_above_hull_meV_per_atom": 5, "magnetic_order": "antiferromagnetic", "kind_of_order_is_decided_in_this_method": false}, "notes_on_the_results": {"notes": ["Within 1.5 eV of the Fermi level the density of states, per eV and atom and averaged over about 0.1 eV, is highest (1.63) at the lower end of that range. Within 1.5 eV of the Fermi level it is lowest (0.26) at the upper end of that range.", "The remaining notes are on the crystal's structure and ground state.", "The magnetic order is undecided, since the lowest states are too close to rank with confidence.", "In its magnetic order, a distortion strains the crystal by up to 0.7%, which is averaged out in the structure that is given."]}, "run_times": {"this_property": ["Our DFT code, r²SCAN single point with density of states (20 atoms, 144 k-points, 1,008-point k-mesh for the density of states, spin-polarised): 5.4 min on 16 vCPUs (AMD EPYC)."]}}